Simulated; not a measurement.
{"formula": "Mg3Rh2AgIn3", "space_group": "P-62m", "property": "optical response and colour of a metal", "method": {"name": "r²SCAN", "program": "dft", "known_error": "In our tests on 21 metals, its reflectance near 633 nm missed the measured one by 4 percentage points in the median, but by 19 to 28 in copper, TiN and AuAl₂, and in an earlier test by 38 in VN."}, "notes": ["The spectrum is that of independent particles, without local fields or spin–orbit coupling. The free electrons' damping isn't calculated, but taken as 0.1 eV. The transitions between bands are smeared by 0.1 eV, and their lifetimes, which would smooth peaks and dips, are left out.", "A reflectance is a flat surface's at normal incidence, and the colour is that of its mirror reflection in daylight. They and ε are means over polarisations. The film is free-standing and has that mean ε, and the sunlight is AM1.5G. The sphere is far smaller than the wavelength, and a value for a range is a mean over photon energy. The dip is the lowest clear local minimum from 390 to 750 nm, and its place is only rough.", "The lowest plasmon is taken as the first energy at which ε₁ rises through zero with an ε₂ under 2, or under 5 if that zero is sharp. The strongest peak of energy loss can lie far higher. Over 8 eV ε₁ often grazes zero, so the plasmon can be many eV wide, and another zero could have counted. Its energy hasn't been tested against measurement."], "structure": {"cell": {"a": 7.669, "c": 3.199}, "sites": [["Mg", "3f", 0.2914, 0, 0], ["Rh", "2c", "1/3", "2/3", 0], ["Ag", "1b", 0, 0, 0.5], ["In", "3g", 0.6174, 0, 0.5]], "relaxed_in": "r²SCAN", "starting_structure": "a calculated one from the Alexandria database"}, "values": {"unscreened_plasma_energy_of_free_electrons_eV": 4.6, "least_unscreened_plasma_energy_over_polarisations_eV": 4.03, "polarisation_of_plasmon_and_onset": "across c", "lowest_plasmon_eV": 11.83, "interband_onset_eV": null, "reflectance_percent": {"450 nm": 49, "550 nm": 46, "633 nm": 57, "650 nm": 58}, "permittivity_at_633_nm": {"ε1": -3.0, "ε2": 17}, "dip_in_reflectance": {"wavelength_nm": 520, "reflectance_percent": 43}, "interband_ε2": {"0.5 eV": 95, "0.75 eV": 44, "1 eV": 28, "1.25 eV": 18, "1.5 eV": 13, "2 eV": 16, "3 eV": 18, "5 eV": 7.5}, "plasmonic_quality_−ε1/ε2_at_633_nm": 0.18, "colour_CIELAB": {"L*": 75, "a*": 9, "b*": 0, "C*": 9}, "sunlight_absorbed_by_an_opaque_piece_percent": 38, "daylight_through_a_10_nm_film_percent": 32, "width_of_hyperbolic_range_eV": 0.0, "absorption_of_a_small_sphere_in_water_um2_per_um3": {"400 to 700 nm": 16, "700 to 1350 nm": 5.7}, "mean_interband_ε2_from_800_to_2500_nm": 34}, "ground_state": {"method": "r²SCAN", "program": "dft", "energy_above_hull_meV_per_atom": 82, "magnetic_order": "none"}, "notes_on_the_results": {"notes": ["The free electrons' plasma energy is 4.60 eV (4.9 across c and 4.0 along c). The plasmon is given for light polarised across c, where the crystal conducts best. That polarisation's ε₁ first rises through zero at 2.26 eV, but with an ε₂ of 10 that is too damped to count as a plasmon. The lowest zero that is sharp, or has little loss, is the plasmon at 11.83 eV.", "Up to 8 eV, the mean ε₂ of the transitions between bands has a local peak of 18 at 3.0 eV. For light polarised across c, the ε₂ of the transitions between bands is already over 1 at 0.3 eV, the lowest energy that is looked at, so no onset is given. A clear window, in which it stays under 1 just above the plasmon, is looked for only where the plasmon lies under 5 eV.", "At 633 nm, by axis, ε is −5.5 + 11i across c and 1.9 + 28i along c.", "Between 0.5 and 5 eV, a small sphere of it in water absorbs with its most prominent peak at 2.24 eV, where its cross-section for each volume is 19 μm² per μm³ and ε is −0.37 + 10i for the polarisation that absorbs most. By 5 eV that cross-section has risen further, to 71. The sphere's plasmon needs ε₁ near −3.5 and a small ε₂.", "From 1.16 eV to 1.98 eV, ε₁ is negative for one polarisation and positive for another, and that is the widest of several such stretches. But to count as hyperbolic it has to be larger in size than ε₂ in both, and no such range is 0.05 eV wide. Within that stretch it comes nearest at 1.60 eV, where ε is −9.9 + 13i across c and 10 + 20i along c."]}, "run_times": {"this_property": ["r²SCAN single point with independent-particle optics (9 atoms, 504 k-points, 121 bands, k·p interpolation between the k-points): 91 s on 4 vCPUs (AMD EPYC)."]}}